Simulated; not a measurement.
{"title": "Co-reactant's ligand exchange, on α-cristobalite SiO₂(101) with 4.9 single silanols per nm²: first CoCp₂ binds at O–H and loses Cp as CpH; and in this step HCOOH replaces the grafted group's Cp with O₂CH, releasing CpH", "sort": "co-reactant's ligand exchange", "process": "Steps of this sort occur in a co-reactant's half-cycle of atomic layer deposition. These molecules and this surface are one of many combinations that were calculated for comparison, and need not be a working process.", "equation": "O–Co(C₅H₅)* + HCOOH → O–Co(O₂CH)* + CpH", "notation": "A star marks what is bound to the surface. The atoms before a grafted atom count the surface's hydrogens that its ligands have taken, and it may be bonded to more. Cp is cyclopentadienyl.", "surface": "α-cristobalite SiO₂(101) with 4.9 single silanols per nm², carrying the product of O–H* + CoCp₂ → O–Co(C₅H₅)* + CpH. Its Co atom is bonded to one O and one OH of the face's own", "molecules": ["CoCp₂, bis(cyclopentadienyl)cobalt", "HCOOH, formic acid", "CpH, cyclopentadiene"], "series": [{"series": "on α-cristobalite SiO₂(101) with 4.9 single silanols per nm²: first M(C₅H₅)₂ binds at O–H and loses Cp as CpH; and in this step HCOOH replaces the grafted group's Cp with O₂CH, releasing CpH", "what_changes": "the central atom M", "here": "Co"}, {"series": "on α-cristobalite SiO₂(101) with 4.9 single silanols per nm²: first CoL₂ binds at O–H and loses L as HL; and in this step HCOOH replaces the grafted group's L with O₂CH, releasing HL", "what_changes": "the ligand L", "here": "Cp"}, {"series": "on α-cristobalite SiO₂(101) with 4.9 single silanols per nm²: first CoCp₂ binds at O–H and loses Cp as CpH; and in this step HY replaces the grafted group's Cp with Y, releasing CpH", "what_changes": "the molecule HY", "here": "HCOOH"}], "method": {"slab": "The slab was cut from the bulk crystal, with two sheets of tetrahedra. Its lowest layers are held at the bulk's places, and their cut bonds are capped with H. Its top was annealed with the learned potential PET-MAD-S 1.6, and r²SCAN+rVV10 then chose among several forms. The cell has r²SCAN+rVV10's own lattice constants. For this record DFT relaxed all but the 40 held atoms of the slab's 122 (CoSi₃₂C₅H₂₀O₆₄), in a periodic cell of 12.86 by 12.86 Å at 99° (1.63 nm²) that is 25 Å high.", "dft": "Plane-wave PAW DFT in our DFT code, with a cutoff of 540 eV (around which the plane waves fade out), the Γ point alone, Gaussian smearing of 0.01 eV and a dipole correction. Each gas is one molecule in a box, at the same cutoff. Structures were converged on r²SCAN+rVV10's own forces, to 0.03 eV/Å unless a doubt says otherwise, by our optimiser, in which a learned potential only chooses the next point. Each energy is then a single point with a search for lower electronic states, magnetic ones included. The values in HSE06-D3(BJ), rev-vdW-DF2, RPBE and ωB97M-V are such single points on r²SCAN+rVV10's structures, and not those methods' own minima or saddles. RPBE has no dispersion term, so can put a state that dispersion binds, as it does a large adsorbed molecule, far too high.", "search": "Paths were searched with the potential PET-MAD (PET-MAD-S 1.6, learned from r²SCAN without spin), with D3(BJ) added. From 4 choices of reacting atoms it relaxed 235 poses with the bonds half made, tried to climb from 20 of them to saddles, and drove the bonds from 20 other starts, and found 22 paths, repeats included. The choices were of these sorts: at the grafted Co, with the molecule's hydrogen going straight to the C₅H₅; at the grafted Co, with the acid's other oxygen binding. A second learned potential made 137 further searches for saddles and relaxed 200 poses of the adsorbed gas. The path that is given began as the second potential's proposal. 6 of the lowest paths were then tried in DFT. The record gives one that runs downhill from the gas if there is one, and otherwise the lowest, preferring those without side reactions. Each saddle has a negative curvature in DFT, and was followed down on both sides. A lower path, or another reaction altogether, may exist. Any barrier between the gas and the path's start wasn't searched for in DFT.", "zero_point_terms": "They are harmonic, from the vibrations of 16 atoms at and around the reacting bonds, with all the others held. Each is for r²SCAN+rVV10's own states, and needn't suit a method whose value is between others.", "warnings": "The optimiser's points go through the program's interface for dynamics, which can warn of a trajectory's energy whenever the search jumps to an unrelated structure. A real change of electronic state at a given structure shows against its single point, and is then listed as a doubt."}, "known_errors": ["This sort of step missed our check against measurements. Against 4 measured apparent activation energies, of silanes with silica's OH and of water with Al–CH₃, with zero-point terms added, r²SCAN+rVV10 was off by 0.27 eV on average (31% of their mean size), and too low in 2. On the same structures the error was 0.26 eV (30%) in HSE06-D3(BJ), 0.28 eV (33%) in rev-vdW-DF2, 0.48 eV (56%) in RPBE. Of 5 differences over 0.3 eV between those cases, r²SCAN+rVV10 had the right sign in 3, and was off by 0.45 eV (55%) on average. One reference was measured in supercritical CO₂, and one is our slope through two measured rates. No barrier of a metal precursor, or on a nitride, was checked. As a rough test of energies, one molecule's ligand exchanges in r²SCAN+rVV10 released this share of a whole cycle's measured heat, which includes the film's condensation: 72% for Al₂O₃.", "In 97 random steps of this kind, searched with one potential, a second search with twice the tries found a path more than 0.1 eV lower, or one with no barrier, in 16, where barriers averaged 0.9 eV. Three slower ones hadn't ended, and neither search can find a mechanism that wasn't among its routes.", "On our structures, mostly of non-metals, VASP's single points repeated 133 of r²SCAN+rVV10's barriers to 0.008 eV on average (1% of their mean size), and 159 reaction energies to 0.012 eV (1%). A finer k-mesh moved such values by under 0.01 eV on average (under 1%), and by 0.17 eV at most.", "Energies are electronic ones, extrapolated to no smearing, with no zero-point, thermal or entropy terms and no spin–orbit coupling. They hold for this slab and coverage, and the slab's size wasn't varied for this case."], "doubts": ["Some of these results are doubtful; see the notes after them."], "reacting_bonds": {"site_and_mechanism": "at the grafted Co, with the acid's other oxygen binding", "bonds_to_form": ["H126–C114", "Co112–O125"], "bonds_to_break": ["O123–H126"], "bonds_free_to_break_or_stay": ["Co112–C113", "Co112–C114", "Co112–C115", "Co112–C116", "Co112–C117"]}, "outcome": "One saddle was found on the path. The path's largest rise is from the adsorbed complex to the products apart.", "values": [{"quantity": "barrier", "definition": "The energy of the saddle less that of the adsorbed complex. The path itself starts 0.16 eV above the latter, and no barrier between those two was calculated.", "eV": {"r²SCAN+rVV10": 0.77, "HSE06-D3(BJ)": 0.43, "rev-vdW-DF2": 1.19, "RPBE": 0.86, "ωB97M-V": 0.71}, "agreement": "The slab's 4 methods with dispersion span 0.76 eV, or 99% of r²SCAN+rVV10's value.", "zero_point_term_to_add_eV": {"r²SCAN+rVV10": -0.17}}, {"quantity": "saddle's energy from the gas", "definition": "The energy of the saddle less that of the reactants apart. It's negative where the saddle lies below the gas's level.", "eV": {"r²SCAN+rVV10": -0.11, "HSE06-D3(BJ)": 0.04, "rev-vdW-DF2": -0.12, "RPBE": 0.37, "ωB97M-V": 0.23}, "agreement": "The slab's 4 methods with dispersion disagree on the sign, and span 0.35 eV, or 318% of r²SCAN+rVV10's value. RPBE, without dispersion, has the opposite sign to r²SCAN+rVV10.", "zero_point_term_to_add_eV": {"r²SCAN+rVV10": -0.09}}, {"quantity": "reverse barrier", "definition": "The energy of the saddle less that of the path's end.", "eV": {"r²SCAN+rVV10": 0.17, "HSE06-D3(BJ)": 0.22, "rev-vdW-DF2": 0.19, "RPBE": 0.21, "ωB97M-V": 0.37}, "agreement": "The slab's 4 methods with dispersion span 0.20 eV, or 118% of r²SCAN+rVV10's value.", "zero_point_term_to_add_eV": {"r²SCAN+rVV10": -0.1}}, {"quantity": "largest rise", "definition": "Each method's own largest rise from one state to a later one, between the reactants and the products, among the states that it calculated. In r²SCAN+rVV10 it's from the adsorbed complex to the products apart.", "eV": {"r²SCAN+rVV10": 1.01, "HSE06-D3(BJ)": 0.43, "rev-vdW-DF2": 1.58, "RPBE": 0.86, "ωB97M-V": 0.71}, "agreement": "The slab's 4 methods with dispersion span 1.15 eV, or 114% of r²SCAN+rVV10's value.", "zero_point_term_to_add_eV": {"r²SCAN+rVV10": -0.11}}, {"quantity": "adsorption energy", "definition": "The energy of the adsorbed complex less that of the reactants apart. It's negative where the gas binds, before it reacts. Only places near the reacting sites were searched.", "eV": {"r²SCAN+rVV10": -0.88, "HSE06-D3(BJ)": -0.39, "rev-vdW-DF2": -1.31, "RPBE": -0.49, "ωB97M-V": -0.48}, "agreement": "The slab's 4 methods with dispersion agree on the sign, and span 0.92 eV, or 105% of r²SCAN+rVV10's value. RPBE, without dispersion, has the same sign as r²SCAN+rVV10.", "zero_point_term_to_add_eV": {"r²SCAN+rVV10": 0.09}}, {"quantity": "reaction energy", "definition": "The energy of the products apart less that of the reactants apart. It's negative where the step releases energy. The surface after was relaxed from this path's end, and may not be in its lowest form.", "eV": {"r²SCAN+rVV10": 0.13, "HSE06-D3(BJ)": 0.01, "rev-vdW-DF2": 0.27, "RPBE": 0.01, "ωB97M-V": -0.01}, "agreement": "The slab's 4 methods with dispersion lie on both sides of zero, and span 0.28 eV, or 215% of r²SCAN+rVV10's value.", "zero_point_term_to_add_eV": {"r²SCAN+rVV10": -0.03}}, {"quantity": "reaction energy to the lowest product found", "definition": "The same equation's energy, to the lowest product of a separate search over sites and conformers, which a learned potential proposed and DFT relaxed. No path to that product was calculated. This case's series take this value. Its route or site, before it relaxed: at the grafted Co, with the acid's other oxygen binding. In it Co112 is bonded to O98, O123, O125, O104 and C124; O123 is bonded to C124 and Co112; O125 is bonded to C124 and Co112.", "eV": {"r²SCAN+rVV10": 0.02, "HSE06-D3(BJ)": -0.08, "rev-vdW-DF2": 0.15, "RPBE": -0.05, "ωB97M-V": -0.11}, "agreement": "The slab's 4 methods with dispersion disagree on the sign, and span 0.26 eV."}, {"quantity": "reaction energy before anything leaves", "definition": "The energy of the path's end less that of the reactants apart.", "eV": {"r²SCAN+rVV10": -0.29, "HSE06-D3(BJ)": -0.18, "rev-vdW-DF2": -0.3, "RPBE": 0.16, "ωB97M-V": -0.14}, "agreement": "The slab's 4 methods with dispersion agree on the sign, and span 0.16 eV, or 55% of r²SCAN+rVV10's value. RPBE, without dispersion, has the opposite sign to r²SCAN+rVV10.", "zero_point_term_to_add_eV": {"r²SCAN+rVV10": 0.01}}, {"quantity": "desorption energy of what leaves", "definition": "The energy of the products apart less that of the path's end. It includes the surface's relaxation afterwards, and no barrier to it was searched for.", "eV": {"r²SCAN+rVV10": 0.41, "HSE06-D3(BJ)": 0.19, "rev-vdW-DF2": 0.58, "RPBE": -0.16, "ωB97M-V": 0.13}, "agreement": "The slab's 4 methods with dispersion agree on the sign, and span 0.45 eV, or 110% of r²SCAN+rVV10's value. RPBE, without dispersion, has the opposite sign to r²SCAN+rVV10.", "zero_point_term_to_add_eV": {"r²SCAN+rVV10": -0.04}}], "rate_constants": {"about": "log₁₀ of rates in s⁻¹ over one saddle at one site, by harmonic transition-state theory. Each takes its method's energies, and r²SCAN+rVV10's quantum vibrations of the atoms that the zero-point terms cover, with those under 50 cm⁻¹ raised to that. The spread is that of the methods with dispersion. It isn't the whole error, since tunnelling, other paths, anharmonic motion and the other atoms' entropy are left out. None is given where a barrier is too low for the theory, or from a molecule that the method binds by under 3kT. They haven't been checked against measurements, and aren't rates of growth or etching.", "tables": [{"of": "From the gas over the saddle. It's for a free site and an ideal gas at 1 Torr, and holds while adsorbed molecules mostly desorb again. None is given where they would mostly fill the site. The products lie above this saddle, so the whole step can be far slower.", "rates": [{"celsius": 100, "log10_per_second": {"r²SCAN+rVV10": 3.2, "HSE06-D3(BJ)": 1.1, "rev-vdW-DF2": null, "RPBE": -3.4, "ωB97M-V": -1.5}}, {"celsius": 200, "log10_per_second": {"r²SCAN+rVV10": 2.7, "HSE06-D3(BJ)": 1.0, "rev-vdW-DF2": null, "RPBE": -2.5, "ωB97M-V": -1.0}}, {"celsius": 300, "log10_per_second": {"r²SCAN+rVV10": 2.4, "HSE06-D3(BJ)": 1.0, "rev-vdW-DF2": 2.4, "RPBE": -1.9, "ωB97M-V": -0.7}, "spread_in_decades": 3.1}, {"celsius": 400, "log10_per_second": {"r²SCAN+rVV10": 2.2, "HSE06-D3(BJ)": 1.0, "rev-vdW-DF2": 2.2, "RPBE": -1.5, "ωB97M-V": -0.4}, "spread_in_decades": 2.6}]}, {"of": "From the adsorbed complex over the saddle. The molecule can desorb instead, so this doesn't rank gases by how readily they react. The products lie above this saddle, so the whole step can be far slower.", "rates": [{"celsius": 100, "log10_per_second": {"r²SCAN+rVV10": 5.0, "HSE06-D3(BJ)": 9.6, "rev-vdW-DF2": -0.6, "RPBE": 3.7, "ωB97M-V": 5.8}, "spread_in_decades": 10.2}, {"celsius": 200, "log10_per_second": {"r²SCAN+rVV10": 6.8, "HSE06-D3(BJ)": 10.4, "rev-vdW-DF2": 2.4, "RPBE": 5.8, "ωB97M-V": 7.4}, "spread_in_decades": 8.0}, {"celsius": 300, "log10_per_second": {"r²SCAN+rVV10": 8.0, "HSE06-D3(BJ)": 11.0, "rev-vdW-DF2": 4.3, "RPBE": 7.2, "ωB97M-V": 8.5}, "spread_in_decades": 6.7}, {"celsius": 400, "log10_per_second": {"r²SCAN+rVV10": 8.8, "HSE06-D3(BJ)": 11.4, "rev-vdW-DF2": 5.7, "RPBE": 8.1, "ωB97M-V": 9.2}, "spread_in_decades": 5.7}]}, {"of": "Backwards from the path's end over the saddle. The molecule can desorb instead, so this doesn't rank gases by how readily they react.", "rates": [{"celsius": 100, "log10_per_second": {"r²SCAN+rVV10": 11.2, "HSE06-D3(BJ)": 10.6, "rev-vdW-DF2": 11.1, "RPBE": null, "ωB97M-V": null}}, {"celsius": 200, "log10_per_second": {"r²SCAN+rVV10": 11.5, "HSE06-D3(BJ)": 11.0, "rev-vdW-DF2": 11.3, "RPBE": null, "ωB97M-V": null}}, {"celsius": 300, "log10_per_second": {"r²SCAN+rVV10": 11.6, "HSE06-D3(BJ)": 11.2, "rev-vdW-DF2": 11.5, "RPBE": null, "ωB97M-V": null}}, {"celsius": 400, "log10_per_second": {"r²SCAN+rVV10": 11.7, "HSE06-D3(BJ)": null, "rev-vdW-DF2": 11.6, "RPBE": null, "ωB97M-V": null}}]}]}, "notes": ["HSE06-D3(BJ)'s values are less sure, since the program warned of the surface before the step (dispersion reference change)."], "states": {"about": "All of these are r²SCAN+rVV10's, unless a key names another method. An atom's number is its place in the cell, and a bonded neighbour is any atom within about 1.3 times the sum of the covalent radii, which at a saddle can be a mere contact. Energies count from the surface before the step, with any arriving gas far away. An imaginary wavenumber is from DFT's curvature along a direction that the optimiser's model gave, so its size is a lower limit. Stiff vibrations are the harmonic ones above 1300 cm⁻¹, of the atoms around the reacting bonds alone. Atoms' moments are Hirshfeld's. A slab's gap and edges are those of the whole thin slab at its k-points, surface states and underside included, so they aren't the material's own. Where a molecule has no bound empty level, its LUMO is a state of its box. The dipole is the whole cell's, and is positive where its positive end is on top.", "in_order": [{"state": "the surface before the step", "is": "a minimum", "lengths_Å": {"Co112–C113": 2.24, "Co112–C114": 2.17, "Co112–C115": 2.14, "Co112–C116": 2.2, "Co112–C117": 2.28}, "bonded_neighbours_Å": {"Co112": "O98 1.88, O104 2.20, C115 2.14, C114 2.17, C116 2.20, C113 2.24, C117 2.28", "C113": "H118 1.08, C117 1.42, C114 1.42, Co112 2.24", "C114": "H119 1.08, C113 1.42, C115 1.43, Co112 2.17", "C115": "H120 1.08, C116 1.42, C114 1.43, Co112 2.14", "C116": "H121 1.08, C117 1.42, C115 1.42, Co112 2.20", "C117": "H122 1.08, C113 1.42, C116 1.42, Co112 2.28"}, "bader_charges_e": {"Co112": 1.15, "C113": -0.12, "C114": -0.15, "C115": -0.15, "C116": -0.13, "C117": -0.1}, "moments_muB": {"cell": 3.0, "Co112": 2.49, "C117": 0.11}, "gap_eV": {"r²SCAN+rVV10": 1.77, "HSE06-D3(BJ)": 3.63}, "band_edges_from_the_vacuum_eV": {"r²SCAN+rVV10": {"highest_filled": -5.09, "lowest_empty": -3.32}, "HSE06-D3(BJ)": {"highest_filled": -5.83, "lowest_empty": -2.2}}, "dipole_e_Å": 0.08}, {"state": "the arriving gas", "is": "a molecule of CH₂O₂", "lengths_Å": {"O123–H126": 0.97}, "stiff_vibrations_per_cm": [1303, 1405, 1809, 3031, 3708], "bonded_neighbours_Å": {"O123": "H126 0.97, C124 1.34", "O125": "C124 1.20", "H126": "O123 0.97"}, "bader_charges_e": {"O123": -1.15, "O125": -1.21, "H126": 0.59}, "homo_lumo_gap_eV": {"r²SCAN+rVV10": 6.06, "HSE06-D3(BJ)": 7.47}}, {"state": "the adsorbed complex", "is": "a minimum off the path, the lowest that was found with the gas whole, which may lie at another site", "energy_eV": -0.88, "lengths_Å": {"O123–H126": 1.0, "O125–Co112": 1.93, "H126–O104": 1.73}, "bonded_neighbours_Å": {"O104": "H108 0.97, Si81 1.64", "Co112": "O98 1.88, O125 1.93, C117 2.04, C115 2.06, C113 2.06, C114 2.08, C116 2.10", "O123": "H126 1.00, C124 1.30", "O125": "C124 1.23, Co112 1.93", "H126": "O123 1.00"}, "bader_charges_e": {"O104": -1.45, "Co112": 0.99, "O123": -1.21, "O125": -1.23, "H126": 0.65, "sum over the atoms from the gas": 0.03}, "moments_muB": {"cell": 1.0, "Co112": 0.92}, "gap_eV": {"r²SCAN+rVV10": 1.92, "HSE06-D3(BJ)": 3.74}, "dipole_e_Å": 0.34, "other_bonds_since_the_reactants": "O104–Co112 parted"}, {"state": "the path's start", "is": "a minimum", "energy_eV": -0.73, "lengths_Å": {"H126–C114": 3.91, "Co112–O125": 2.09, "O123–H126": 0.98, "Co112–C113": 2.18, "Co112–C114": 2.15, "Co112–C115": 2.21, "Co112–C116": 2.29, "Co112–C117": 2.25}, "other_bonds_since_the_reactants": "O104–Co112 parted"}, {"state": "the saddle", "is": "a saddle", "energy_eV": -0.11, "lengths_Å": {"H126–C114": 1.32, "Co112–O125": 1.94, "O123–H126": 1.33, "Co112–C113": 2.37, "Co112–C114": 2.48, "Co112–C115": 2.35, "Co112–C116": 2.16, "Co112–C117": 2.17}, "angles_deg": {"O123–H126–C114": 174, "Co112–C114–H126": 75, "C113–Co112–O125": 112, "C114–Co112–O125": 97, "C115–Co112–O125": 113, "C116–Co112–O125": 149, "C117–Co112–O125": 147}, "imaginary_wavenumber_per_cm": 928, "bonded_neighbours_Å": {"Co112": "O98 1.86, O125 1.94, C116 2.16, C117 2.17, C115 2.35, C113 2.37", "C113": "H118 1.08, C117 1.39, C114 1.46, Co112 2.37", "C114": "H119 1.09, H126 1.32, C113 1.46, C115 1.46", "C115": "H120 1.08, C116 1.39, C114 1.46, Co112 2.35", "C116": "H121 1.08, C115 1.39, C117 1.45, Co112 2.16", "C117": "H122 1.08, C113 1.39, C116 1.45, Co112 2.17", "O123": "C124 1.25", "O125": "C124 1.27, Co112 1.94", "H126": "C114 1.32"}, "bader_charges_e": {"Co112": 1.2, "C113": -0.1, "C114": -0.23, "C115": -0.11, "C116": -0.12, "C117": -0.12, "O123": -1.18, "O125": -1.25, "H126": 0.4}, "moments_muB": {"cell": 3.0, "Co112": 2.48, "O98": 0.14}, "gap_eV": {"r²SCAN+rVV10": 2.06, "HSE06-D3(BJ)": 3.77}, "dipole_e_Å": 0.55, "other_bonds_since_the_reactants": "O104–Co112 parted"}, {"state": "the path's end", "is": "a minimum", "energy_eV": -0.29, "lengths_Å": {"H126–C114": 1.11, "Co112–O125": 1.88, "O123–H126": 1.98, "Co112–C113": 2.34, "Co112–C114": 2.58, "Co112–C115": 2.4, "Co112–C116": 2.21, "Co112–C117": 2.18}, "bonded_neighbours_Å": {"Co112": "O98 1.85, O125 1.88, C117 2.18, C116 2.21, C113 2.34", "C113": "H118 1.08, C117 1.37, C114 1.50, Co112 2.34", "C114": "H119 1.10, H126 1.11, C115 1.49, C113 1.50", "C115": "H120 1.08, C116 1.37, C114 1.49", "C116": "H121 1.08, C115 1.37, C117 1.47, Co112 2.21", "C117": "H122 1.08, C113 1.37, C116 1.47, Co112 2.18", "O123": "C124 1.21", "O125": "C124 1.31, Co112 1.88", "H126": "C114 1.11"}, "bader_charges_e": {"Co112": 1.24, "C113": -0.1, "C114": -0.07, "C115": -0.09, "C116": -0.11, "C117": -0.11, "O123": -1.24, "O125": -1.24, "H126": 0.17}, "moments_muB": {"cell": 3.0, "Co112": 2.47, "O98": 0.15}, "gap_eV": {"r²SCAN+rVV10": 1.69, "HSE06-D3(BJ)": 3.58}, "dipole_e_Å": 0.31, "other_bonds_since_the_reactants": "O104–Co112 parted"}, {"state": "the surface after the step", "is": "a minimum", "lengths_Å": {"Co112–O125": 2.03}, "stiff_vibrations_per_cm": [1320, 1386, 1563, 3049], "bonded_neighbours_Å": {"Co112": "O98 1.85, O125 2.03, O104 2.07, O123 2.08", "O123": "C124 1.27, Co112 2.08", "O125": "C124 1.26, Co112 2.03"}, "bader_charges_e": {"Co112": 1.36, "O123": -1.24, "O125": -1.22}, "moments_muB": {"cell": 3.0, "Co112": 2.68}, "gap_eV": {"r²SCAN+rVV10": 2.13, "HSE06-D3(BJ)": 4.91}, "band_edges_from_the_vacuum_eV": {"r²SCAN+rVV10": {"highest_filled": -6.16, "lowest_empty": -4.03}, "HSE06-D3(BJ)": {"highest_filled": -7.78, "lowest_empty": -2.88}}, "dipole_e_Å": 0.14, "other_bonds_since_the_reactants": "Co112–O123 formed"}, {"state": "the leaving gas", "is": "a molecule of C₅H₆", "lengths_Å": {"H126–C114": 1.1}, "bonded_neighbours_Å": {"C113": "H118 1.08, C117 1.35, C114 1.50", "C114": "H119 1.10, H126 1.10, C115 1.50, C113 1.50", "C115": "H120 1.08, C116 1.35, C114 1.50", "C116": "H121 1.08, C115 1.35, C117 1.46", "C117": "H122 1.08, C113 1.35, C116 1.46", "H126": "C114 1.10"}, "bader_charges_e": {"C113": -0.05, "C114": 0.02, "C115": -0.05, "C116": -0.04, "C117": -0.04, "H126": 0.03}, "homo_lumo_gap_eV": {"r²SCAN+rVV10": 4.15, "HSE06-D3(BJ)": 5.0}}]}, "structures": {"about": "Positions in Å of the reacting groups and the atoms that hold them, with the vacuum along +z. The slab is periodic in its plane, so two bonded atoms may be printed a cell apart. The minima and saddles are r²SCAN+rVV10's.", "the path's start": "O98 1.31 11.44 13.77; Co112 0.87 10.52 15.34; C113 -0.24 9.17 16.65; C114 0.14 10.35 17.36; C115 -0.54 11.45 16.76; C116 -1.35 10.95 15.71; C117 -1.14 9.55 15.62; H118 0.08 8.17 16.88; H119 0.81 10.40 18.21; H120 -0.46 12.48 17.07; H121 -1.95 11.54 15.05; H122 -1.61 8.89 14.91; O123 2.44 7.49 15.34; C124 3.12 8.54 15.72; O125 2.77 9.70 15.60; H126 1.62 7.74 14.87; H127 4.07 8.26 16.19", "the saddle": "O98 1.26 11.39 13.77; Co112 1.10 10.40 15.34; C113 0.29 8.27 15.97; C114 0.40 8.97 17.24; C115 -0.44 10.16 17.10; C116 -0.99 10.18 15.82; C117 -0.53 8.99 15.11; H118 0.78 7.34 15.72; H119 0.40 8.41 18.18; H120 -0.60 10.90 17.86; H121 -1.66 10.92 15.42; H122 -0.80 8.72 14.10; O123 2.92 9.52 17.85; C124 3.47 10.24 16.99; O125 2.92 10.71 15.95; H126 1.66 9.30 17.49; H127 4.54 10.48 17.13", "the path's end": "O98 1.23 11.37 13.77; Co112 1.19 10.37 15.33; C113 0.29 8.28 15.92; C114 0.26 8.94 17.26; C115 -0.51 10.20 17.02; C116 -0.98 10.20 15.73; C117 -0.48 9.00 15.04; H118 0.78 7.35 15.70; H119 -0.28 8.30 17.98; H120 -0.71 10.95 17.77; H121 -1.61 10.95 15.27; H122 -0.72 8.74 14.02; O123 3.10 9.77 17.94; C124 3.60 10.29 16.96; O125 2.98 10.60 15.85; H126 1.25 9.10 17.72; H127 4.67 10.56 16.93"}, "notes_on_the_results": {"doubts": ["Another proposed path, which might be lower, came to nothing in DFT. It reacted in another way first.", "The total spin changes between the reactants apart and the adsorbed complex. The crossing between the spin states wasn't calculated, and may lie higher or slow the step.", "The program warned of the electronic state or energy of the adsorbed complex (changed spin)."]}, "run_times": ["search for the lowest product with the learned potential PET-MAD and D3(BJ), 2 runs (127 to 133 atoms): 395 to 396 s each on 16 vCPUs (Intel Xeon).", "first guesses at the step's saddles with the learned potential PET-MAD and D3(BJ), 2 runs (127 to 133 atoms): 310 to 744 s each on 16 vCPUs (AMD EPYC, Intel Xeon).", "relaxations with a learned potential, and not DFT, 3 runs (116 to 127 atoms): 37 to 79 s each on one shared H100.", "checks of the proposed structures with the learned potential PET-MAD and D3(BJ), 3 runs (127 to 133 atoms): 76 to 669 s each on 8 vCPUs (AMD EPYC).", "r²SCAN+rVV10 relaxation in our DFT code, with the learned potential PET-MAD choosing the steps, 17 runs (112 to 127 atoms): 32 to 2,170 s each on 16 vCPUs (AMD EPYC, Intel Xeon).", "r²SCAN+rVV10 single point in our DFT code, with a search for lower electronic states, 20 runs (112 to 127 atoms): 43 to 580 s each on 16 vCPUs (AMD EPYC, AMD EPYC 9755, Intel Xeon, Intel Xeon 6975P-C).", "r²SCAN+rVV10 relaxation of a molecule in our DFT code, with the learned potential PET-MAD choosing the steps (21 atoms): 61 s on 16 vCPUs (AMD EPYC).", "r²SCAN+rVV10 single point of a molecule in our DFT code, with a search for lower electronic states (21 atoms): 43 s on 16 vCPUs (Intel Xeon).", "search for the step's paths with the learned potential PET-MAD and D3(BJ) (127 atoms): 7,667 s on 16 vCPUs (AMD EPYC).", "searches for saddles and their ends with a learned potential, and not DFT, 3 runs (127 atoms): 31 to 650 s each on one shared H100.", "turning groups about their bonds, with no energies: 3 s on 4 vCPUs (AMD EPYC).", "r²SCAN+rVV10 relaxation of a molecule in our DFT code, with the learned potential PET-MAD choosing the steps, 3 runs (5 to 11 atoms): 24 to 48 s each on 8 vCPUs (AMD EPYC, Intel Xeon).", "r²SCAN+rVV10 single point of a molecule in our DFT code, with a search for lower electronic states, 3 runs (5 to 11 atoms): 16 to 64 s each on 8 vCPUs (AMD EPYC, AMD EPYC 9755, Intel Xeon).", "r²SCAN+rVV10 search for saddles and their ends in our DFT code, with the learned potential PET-MAD choosing the steps (127 atoms): 4,484 s on 16 vCPUs (AMD EPYC).", "rev-vdW-DF2 single point in our DFT code, with a search for lower electronic states, 2 runs (116 to 122 atoms): 63 to 244 s each on 16 vCPUs (AMD EPYC, Intel Xeon).", "RPBE single point in our DFT code, with a search for lower electronic states, 2 runs (116 to 122 atoms): 40 to 110 s each on 16 vCPUs (AMD EPYC, Intel Xeon).", "HSE06-D3(BJ) single point in our DFT code, with a search for lower electronic states, 2 runs (116 to 122 atoms): 26 to 27 s each on one H100.", "ωB97M-V single point in our DFT code, with a search for lower electronic states, 2 runs (116 to 122 atoms): 57 to 59 s each on one H100.", "rev-vdW-DF2 single point of a molecule in our DFT code, with a search for lower electronic states, 2 runs (5 to 11 atoms): 10 to 74 s each on 8 vCPUs (AMD EPYC, Intel Xeon).", "RPBE single point of a molecule in our DFT code, with a search for lower electronic states, 2 runs (5 to 11 atoms): 7 to 35 s each on 8 vCPUs (AMD EPYC, Intel Xeon).", "HSE06-D3(BJ) single point of a molecule in our DFT code, with a search for lower electronic states, 2 runs (5 to 11 atoms): 16 to 74 s each on 8 vCPUs (AMD EPYC, Intel Xeon).", "ωB97M-V single point of a molecule in our DFT code, with a search for lower electronic states, 2 runs (5 to 11 atoms): 42 to 234 s each on 8 vCPUs (AMD EPYC, Intel Xeon).", "rev-vdW-DF2 single points on 4 structures in our DFT code, with a search for lower electronic states (127 atoms): 581 s on 16 vCPUs (Intel Xeon).", "RPBE single points on 4 structures in our DFT code, with a search for lower electronic states (127 atoms): 468 s on 16 vCPUs (Intel Xeon).", "HSE06-D3(BJ) single points on 4 structures in our DFT code, with a search for lower electronic states (127 atoms): 94 s on one H100.", "ωB97M-V single points on 4 structures in our DFT code, with a search for lower electronic states (127 atoms): 206 s on one H100.", "r²SCAN+rVV10 force constants by finite differences in our DFT code, 5 runs (116 to 127 atoms): 699 to 2,965 s each on 16 vCPUs (AMD EPYC, Intel Xeon, Intel Xeon 6975P-C).", "r²SCAN+rVV10 force constants by finite differences in our DFT code, 2 runs (5 to 11 atoms): 65 to 741 s each on 8 vCPUs (AMD EPYC, Intel Xeon)."]}